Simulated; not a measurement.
{"material": "amorphous SiO₂/largely crystalline HfO₂ with an oxide layer of 75% Sm and 25% Rb", "family": "dipole layers between amorphous silica and largely crystalline hafnia", "design": {"dopant": "Rb", "codopant": "Sm", "share": 75}, "added_cations_1e14_per_cm2": {"Rb": 1.81, "Sm": 5.44}, "method": "Learned potentials made this structure. NEP89 quenched the two films, and PET-MAD relaxed them, and then, with every mass set to 25 u, melted the middle of the stack at 5000 K, held it at 3200 K for 4.5 ps, cooled it to 1400 K in 9 ps and then to 100 K, and relaxed it. r²SCAN in our DFT code at 500 eV (PAW, Γ point, dipole correction) then relaxed it for up to 12 steps, towards 0.12 eV/Å. Atoms tagged 0 stayed where the potentials put them, and those tagged 2 moved as one body. The undoped stacks' and crystalline oxides' values were calculated beforehand in our DFT code, with the same PAW files. A threshold shift is the vacuum step of a blank, which is the same stack with a layer of HfO₂, less this stack's. The learned potential is poor for open 4f shells, so it melted Y in place of Sm, and only the DFT relaxation tells the two apart. There Sm is trivalent, with its 4f electrons held in the core, so their levels are left out of the gap.", "check_against_measurements": "This method missed its check: for six elements, differences between mean shifts were 0.32 V off, where 0.25 was allowed and predicting no change gives 0.44. That supports a large change's direction, and not its size. The other quantities are unchecked. No measured shift was compared for Rb. No measured shift was compared for Sm.", "limits": "There is no silicon channel, gate metal or fixed charge, and the layer was put at the interface by hand. The potentials have no explicit long-range electrostatics. PET-MAD's energies favour large dipoles more than r²SCAN's do, so it probably exaggerates differences between layers. The slab's free faces can set its gap. The melt's height is fixed by an assumed volume for each oxide, which the added thickness mostly repeats.", "note": "This is one small glass. Its step scatters from glass to glass by 0.6 to 1.2 V, depending on the layer, so only the mean of many is a prediction. A state's shares are as our DFT code divides it among the atoms, and another division would give other shares.", "caution": "Some of these results are doubtful; see the notes after them.", "zero_of_the_shifts": "The blank only adds HfO₂ to HfO₂, which should shift nothing, yet its vacuum step lies 0.26 ± 0.05 V from that of the stack with no layer, for an unknown cause. So the zero of these shifts is unsure by about that much, and those from the blank were mostly more negative than the measured ones.", "threshold_shift_of_all_cells_V": {"mean": -0.799, "standard_error": 0.088, "cells": 126, "mean_from_the_stack_with_no_layer": -0.53}, "r2SCAN": {"vacuum_step_hafnia_less_silica_eV": -0.197, "slab_gap_eV": 4.239, "highest_filled_state_shares": {"O": 0.93, "Si": 0.0, "Hf": 0.02, "Rb": 0.01, "Sm": 0.04}, "lowest_empty_state_shares": {"O": 0.65, "Si": 0.23, "Hf": 0.03, "Rb": 0.02, "Sm": 0.07}, "threshold_shift_V": -1.323, "largest_force_left_eV_per_angstrom": 0.586, "dopants": {"Rb": {"effective_coordination_number": 7.7, "oxygen_bond_angstrom": 3.095, "share_of_its_oxygens_on_Si": 0.79, "share_of_its_oxygens_on_Hf": 0.21}, "Sm": {"effective_coordination_number": 5.5, "oxygen_bond_angstrom": 2.315, "share_of_its_oxygens_on_Si": 0.35, "share_of_its_oxygens_on_Hf": 0.7}}, "Si_O_Si_bridges": 44, "oxygens_on_one_Si": 8, "O_O_bonds": 0}, "structure_from_the_learned_potentials": {"cell_angstrom": [10.5, 10.5, 29.0], "elements": "O Si O Si O O O Si O O Si Si O O Si Si O Si O Si O O O O O O Si O O Si Si O Si O O O O O O O O O Si O Si Si Si Si O O O O O O O O Si Si O O O O Si Si O O Si O O O O Si O O Hf O Hf O O O O O O O Hf Hf O Hf O O O O O O O O O O O Hf O Hf O O O Hf Hf O Hf O Hf O O O O Hf O O O O O Hf Hf Hf O Hf O Hf O O O O O Hf Hf O Hf Hf Hf O Hf O Hf O O O O O O O Rb Sm Sm Rb O Sm Sm O O Sm Sm O", "tags": "100110101110011100010110001110011100100000011001011110001000101100111110121121111111111222122111222222212111222122212121222111112221211222211122111111111111111111", "positions_angstrom": [[6.561, 1.546, 11.961], [8.084, 5.656, 6.446], [2.458, 1.23, 7.642], [0.404, 1.608, 11.636], [4.149, 6.407, 9.854], [4.621, 7.228, 5.351], [2.546, 3.174, 9.635], [8.967, 0.831, 7.03], [3.637, 7.398, 12.511], [6.195, 8.518, 10.604], [2.73, 3.432, 11.205], [7.81, 8.662, 6.647], [7.625, 8.585, 8.28], [8.355, 7.268, 10.135], [3.228, 6.529, 11.243], [6.803, 9.426, 9.399], [8.011, 5.58, 8.074], [2.859, 3.557, 5.613], [8.404, 7.239, 6.119], [7.274, 7.504, 11.305], [5.014, 1.647, 7.088], [10.497, 8.496, 13.318], [7.86, 4.232, 13.242], [6.356, 9.006, 6.015], [0.539, 3.223, 7.81], [4.599, 8.04, 7.814], [5.62, 2.533, 11.056], [8.74, 4.886, 10.615], [6.986, 5.035, 18.225], [5.016, 5.669, 5.765], [3.93, 6.607, 8.24], [7.664, 0.099, 10.163], [1.249, 7.373, 9.094], [2.928, 4.956, 11.664], [9.648, 1.973, 6.081], [4.716, 5.544, 7.343], [0.996, 0.86, 10.266], [10.43, 6.488, 8.798], [6.643, 5.344, 5.681], [5.637, 10.237, 8.604], [2.336, 6.854, 7.998], [2.965, 3.714, 7.224], [6.07, 1.26, 8.235], [6.292, 3.946, 11.092], [3.358, 4.812, 16.306], [10.417, 3.417, 6.292], [4.815, 8.59, 6.285], [9.397, 9.122, 12.37], [9.85, 0.458, 8.324], [9.898, 9.438, 10.821], [8.52, 10.468, 12.768], [1.318, 2.958, 11.857], [1.805, 7.131, 10.604], [3.967, 4.629, 5.018], [7.546, 1.38, 7.588], [0.984, 8.976, 8.89], [8.02, 0.905, 11.562], [3.644, 0.997, 6.5], [3.87, 9.921, 6.07], [9.304, 4.615, 6.061], [4.074, 2.541, 11.612], [1.226, 3.705, 5.309], [8.938, 5.986, 9.372], [7.511, 4.759, 11.772], [8.76, 9.914, 6.242], [3.258, 1.998, 5.253], [0.114, 10.176, 9.54], [9.297, 1.906, 11.306], [5.69, 2.138, 9.508], [8.137, 8.099, 12.495], [0.66, 0.715, 12.905], [2.073, 2.758, 8.177], [5.318, 1.609, 16.304], [3.367, 9.117, 22.16], [6.833, 1.164, 19.86], [8.633, 2.528, 20.328], [1.615, 8.003, 22.446], [1.668, 7.726, 20.206], [5.097, 5.216, 19.977], [6.87, 7.772, 18.38], [8.678, 5.274, 20.074], [5.03, 10.394, 20.082], [5.136, 2.388, 20.259], [3.431, 10.24, 18.079], [3.411, 6.312, 19.848], [3.33, 1.03, 19.816], [3.486, 7.66, 18.294], [10.365, 0.09, 23.549], [8.614, 4.188, 23.975], [5.113, 4.187, 23.982], [1.691, 5.176, 20.026], [8.617, 1.382, 23.924], [1.617, 9.442, 23.972], [5.109, 7.731, 20.303], [10.328, 7.994, 18.344], [1.58, 2.485, 20.296], [10.364, 9.118, 22.159], [8.614, 9.44, 23.975], [5.114, 6.63, 23.925], [3.366, 5.337, 23.551], [10.362, 1.34, 21.964], [3.367, 0.087, 23.551], [1.612, 6.632, 23.918], [1.379, 10.475, 19.508], [1.611, 1.383, 23.921], [10.395, 6.433, 19.812], [10.351, 1.245, 19.928], [10.438, 5.018, 18.249], [6.865, 0.088, 23.551], [3.367, 3.868, 22.16], [8.613, 2.752, 22.449], [8.629, 7.763, 20.305], [6.861, 3.869, 22.161], [3.367, 1.341, 21.969], [5.115, 9.438, 23.978], [1.79, 8.812, 18.261], [6.86, 6.591, 21.969], [3.232, 2.367, 18.344], [6.862, 9.119, 22.159], [3.028, 6.087, 15.429], [10.364, 6.59, 21.964], [8.614, 8.003, 22.448], [6.863, 5.337, 23.553], [1.583, 3.78, 18.527], [5.411, 9.031, 16.279], [8.627, 3.899, 18.505], [6.669, 10.307, 18.268], [6.623, 0.159, 16.253], [1.618, 4.19, 23.974], [3.366, 6.591, 21.967], [5.118, 1.381, 23.927], [8.63, 3.672, 16.405], [8.616, 6.629, 23.919], [5.101, 8.956, 18.605], [6.878, 6.318, 19.835], [10.366, 3.866, 22.159], [5.115, 8.001, 22.45], [1.616, 2.752, 22.447], [10.366, 5.338, 23.548], [10.349, 2.41, 18.266], [8.519, 8.963, 18.504], [3.257, 5.051, 18.005], [5.114, 2.75, 22.451], [6.863, 1.343, 21.967], [0.992, 0.997, 15.966], [4.898, 4.282, 16.11], [8.702, 10.096, 16.789], [6.669, 6.166, 11.877], [7.122, 2.392, 18.308], [2.227, 3.608, 16.296], [0.547, 5.564, 13.829], [9.529, 1.638, 16.271], [1.078, 9.893, 14.572], [3.48, 9.999, 11.439], [1.833, 8.603, 16.296], [6.914, 3.453, 15.131], [3.747, 8.126, 15.118], [7.673, 1.438, 15.073], [8.742, 10.497, 19.773], [5.236, 3.674, 18.363], [3.136, 1.315, 16.277], [3.21, 10.178, 14.561]]}, "structure_after_r2SCAN": {"cell_angstrom": [10.5, 10.5, 29.0], "elements": "O Si O Si O O O Si O O Si Si O O Si Si O Si O Si O O O O O O Si O O Si Si O Si O O O O O O O O O Si O Si Si Si Si O O O O O O O O Si Si O O O O Si Si O O Si O O O O Si O O Hf O Hf O O O O O O O Hf Hf O Hf O O O O O O O O O O O Hf O Hf O O O Hf Hf O Hf O Hf O O O O Hf O O O O O Hf Hf Hf O Hf O Hf O O O O O Hf Hf O Hf Hf Hf O Hf O Hf O O O O O O O Rb Sm Sm Rb O Sm Sm O O Sm Sm O", "tags": "100110101110011100010110001110011100100000011001011110001000101100111110121121111111111222122111222222212111222122212121222111112221211222211122111111111111111111", "positions_angstrom": [[6.524, 1.331, 12.013], [8.084, 5.656, 6.446], [2.458, 1.23, 7.642], [0.447, 1.575, 11.734], [4.207, 6.325, 9.794], [4.621, 7.228, 5.351], [2.575, 3.11, 9.637], [8.967, 0.831, 7.03], [3.849, 7.49, 12.225], [6.218, 8.48, 10.582], [2.762, 3.422, 11.205], [7.81, 8.662, 6.647], [7.625, 8.585, 8.28], [8.378, 7.233, 10.106], [3.277, 6.497, 11.138], [6.811, 9.426, 9.399], [8.011, 5.58, 8.074], [2.859, 3.557, 5.613], [8.404, 7.239, 6.119], [7.261, 7.403, 11.242], [5.014, 1.647, 7.088], [10.642, 8.34, 13.082], [8.388, 4.434, 13.043], [6.356, 9.006, 6.015], [0.539, 3.223, 7.81], [4.599, 8.04, 7.814], [5.677, 2.428, 11.125], [8.848, 4.802, 10.442], [8.067, 5.118, 17.394], [5.016, 5.669, 5.765], [3.93, 6.607, 8.24], [7.678, 0.079, 10.17], [1.247, 7.371, 9.082], [2.967, 4.955, 11.611], [9.648, 1.973, 6.081], [4.716, 5.544, 7.343], [0.969, 0.797, 10.348], [10.43, 6.488, 8.798], [6.643, 5.344, 5.681], [5.637, 10.237, 8.604], [2.336, 6.854, 7.998], [2.965, 3.714, 7.224], [6.07, 1.26, 8.235], [6.565, 3.707, 11.216], [4.144, 4.63, 15.522], [10.417, 3.417, 6.292], [4.815, 8.59, 6.285], [9.403, 8.902, 12.3], [9.85, 0.458, 8.324], [9.821, 9.4, 10.773], [8.492, 10.23, 12.805], [1.333, 2.964, 11.83], [1.846, 7.112, 10.56], [3.967, 4.629, 5.018], [7.546, 1.38, 7.588], [0.984, 8.976, 8.89], [8.024, 0.77, 11.634], [3.644, 0.997, 6.5], [3.87, 9.921, 6.07], [9.304, 4.615, 6.061], [4.122, 2.563, 11.642], [1.226, 3.705, 5.309], [8.972, 5.972, 9.324], [7.717, 4.723, 11.658], [8.76, 9.914, 6.242], [3.258, 1.998, 5.253], [0.094, 10.164, 9.548], [9.309, 1.769, 11.476], [5.673, 2.093, 9.546], [8.128, 7.904, 12.483], [0.876, 0.824, 13.07], [2.073, 2.758, 8.177], [6.465, 1.365, 15.303], [4.479, 9.243, 21.338], [7.972, 1.248, 18.99], [9.718, 2.613, 19.5], [2.727, 8.129, 21.624], [2.769, 7.883, 19.368], [6.138, 5.418, 19.202], [8.016, 7.838, 17.513], [9.747, 5.396, 19.287], [6.248, 10.518, 19.175], [6.25, 2.472, 19.501], [4.581, 10.306, 17.286], [4.452, 6.505, 19.025], [4.475, 1.087, 19.048], [4.608, 7.785, 17.447], [11.477, 0.216, 22.726], [9.726, 4.313, 23.153], [6.225, 4.312, 23.16], [2.769, 5.325, 19.271], [9.729, 1.507, 23.102], [2.729, 9.567, 23.15], [6.239, 7.889, 19.458], [11.417, 8.107, 17.551], [2.656, 2.611, 19.529], [11.476, 9.243, 21.337], [9.726, 9.565, 23.152], [6.226, 6.756, 23.103], [4.478, 5.463, 22.729], [11.474, 1.466, 21.142], [4.479, 0.212, 22.729], [2.724, 6.757, 23.095], [2.591, 10.568, 18.92], [2.723, 1.508, 23.099], [11.484, 6.568, 19.008], [11.509, 1.275, 19.125], [11.503, 5.142, 17.497], [7.977, 0.214, 22.729], [4.479, 3.993, 21.338], [9.725, 2.877, 21.627], [9.716, 7.89, 19.477], [7.973, 3.994, 21.339], [4.479, 1.466, 21.147], [6.227, 9.564, 23.156], [2.862, 9.02, 17.423], [7.972, 6.717, 21.147], [4.276, 2.43, 17.606], [7.974, 9.245, 21.337], [4.002, 5.85, 14.551], [11.476, 6.715, 21.142], [9.726, 8.128, 21.626], [7.975, 5.462, 22.731], [2.598, 3.844, 17.843], [6.49, 9.018, 15.455], [9.721, 3.97, 17.781], [7.882, 10.385, 17.318], [7.85, -0.008, 15.244], [2.73, 4.315, 23.152], [4.478, 6.716, 21.145], [6.23, 1.507, 23.105], [9.888, 3.773, 15.73], [9.728, 6.754, 23.096], [6.246, 9.049, 17.693], [7.967, 6.451, 19.014], [11.478, 3.991, 21.337], [6.227, 8.126, 21.628], [2.728, 2.877, 21.625], [11.478, 5.463, 22.726], [11.439, 2.504, 17.531], [9.623, 9.051, 17.646], [4.18, 5.108, 17.158], [6.226, 2.876, 21.629], [7.975, 1.468, 21.145], [2.102, 0.242, 16.163], [5.552, 3.836, 15.372], [9.92, 9.932, 15.782], [6.678, 6.01, 11.684], [8.134, 2.517, 17.451], [2.887, 3.524, 15.608], [0.989, 5.795, 14.421], [10.89, 1.805, 15.354], [1.622, 9.484, 14.324], [3.617, 10.002, 11.035], [2.773, 8.122, 15.605], [7.808, 3.386, 14.898], [4.676, 8.002, 14.403], [8.897, 1.559, 14.475], [9.871, 10.605, 18.891], [6.19, 3.812, 17.704], [4.222, 1.245, 15.489], [3.798, 10.103, 13.914]]}, "notes_on_the_results": {"known_limit": "Where our DFT code holds a lanthanide's 4f shell in the core, it uses pslibrary's PAW files with an added f projector. That projector was set by agreement with VASP, so a repeat in VASP isn't wholly independent. "}, "run_times": ["melt and quench of 2 cells with the learned potential PET-MAD, 64 runs (162 atoms): 2,104 to 6,999 s each on 4 vCPUs (AMD EPYC, Intel Xeon).", "r²SCAN relaxation in our DFT code, 127 runs (162 atoms): 196 to 1,359 s each on 16 vCPUs (AMD EPYC, Intel Xeon).", "HSE06 single point in our DFT code, 4 runs (162 atoms): 490 to 1,117 s each on 16 vCPUs (AMD EPYC, Intel Xeon)."]}